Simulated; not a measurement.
{"formula": "Ag5In2F12", "space_group": "C2/m", "property": "band gap", "method": {"name": "HSE06, without phonons or spin–orbit coupling", "program": "dft", "known_error": "We have no test on such magnets, and in our tests on 44 magnetic insulators of 3d metals HSE06 missed the measured gap by 0.7 eV on average."}, "notes": ["Whether the gap is direct is judged in the zone of the magnetic cell, which is twice as large as the crystal's primitive cell and folds its bands.", "HSE06 with spin–orbit coupling isn't set up here for magnets.", "Spin–orbit coupling, which is left out, may change this gap.", "The remaining notes are on the crystal's structure and ground state.", "r²SCAN can choose the wrong magnetic order, or give one to a crystal that really has none."], "caution": "The crystal's structure or ground state is in some doubt; see the notes after the results.", "structure": {"cell": {"a": 10.137, "b": 6.574, "c": 8.71, "beta": 91.14}, "sites": [["Ag", "2a", 0, 0, 0], ["Ag", "4i", 0.3254, 0, 0.1218], ["Ag", "4i", 0.2513, 0, 0.8105], ["In", "4h", 0, 0.2463, 0.5], ["F", "4i", 0.1087, 0, 0.4132], ["F", "4i", 0.395, 0, 0.5866], ["F", "8j", 0.1281, 0.2361, 0.0799], ["F", "8j", 0.117, 0.2467, 0.6931]], "relaxed_in": "r²SCAN", "starting_structure": "a calculated one from the Alexandria database"}, "values": {"band_gap_eV": 1.68, "gap_type": "indirect, but nearly direct", "least_direct_gap_eV": 1.7, "band_gap_with_spin_orbit_eV": null, "sizes_of_the_largest_moments_within_atomic_spheres_μB": {"Ag": 0.52}}, "ground_state": {"method": "r²SCAN", "program": "dft", "energy_above_hull_meV_per_atom": 61, "band_gap_eV": 0.53, "magnetic_order": "antiferromagnetic"}, "notes_on_the_results": {"notes": ["The remaining notes are on the crystal's structure and ground state.", "The crystal's relaxation moved far from the starting structure."]}, "run_times": {"this_property": ["HSE06 single point with band energies (38 atoms, 12 k-points, bands at 5 k-points, spin-polarised): 77 s on 32 vCPUs (AMD EPYC)."]}}